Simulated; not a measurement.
{"formula": "K3NaTl2Cl6", "space_group": "C2/m", "property": "spin–orbit splittings at the band edges", "method": {"name": "r²SCAN with spin–orbit coupling", "program": "dft", "known_error": "In our tests on 11 semiconductors with no atom heavier than tellurium, r²SCAN's split-off energies were typically 5% under the measured ones (in Carrier and Wei, arXiv:cond-mat/0403409), while its gaps are usually too narrow, and its spin splittings have had only one test against measurement (Sakano et al., arXiv:1205.3005)."}, "notes": ["The bands, and so the gap, were made self-consistent with spin–orbit coupling, with no atom moved.", "The crystal has an inversion, which with time reversal keeps every level twofold, so no band's spins are split.", "Coordinates of k are in the reciprocal axes of the conventional cell.", "The remaining notes are on the crystal's structure and ground state.", "Without spin–orbit coupling, the gap in r²SCAN+rVV10 of a halide of Tl or Pb is typically about 10% too narrow.", "With spin–orbit coupling a gap in r²SCAN+rVV10 is usually too narrow, so it needn't be nearer the real one than the gap without."], "values": {"r²SCAN_gap_without_the_coupling_eV": 4.26, "r²SCAN_gap_with_the_coupling_eV": 4.05, "valence_top_at": "zone-boundary point k = (0.5, 0.5, 0)", "conduction_bottom_at": "zone-boundary point k = (0, 0, 0.5)", "valence_spin_splitting_meV": 0, "valence_spin_splitting_coefficient_α_eV_Å": 0, "conduction_spin_splitting_meV": 0, "conduction_spin_splitting_coefficient_α_eV_Å": 0}, "structure": {"cell": {"a": 7.636, "b": 13.194, "c": 7.496, "beta": 109.92}, "sites": [["K", "2a", 0, 0, 0], ["K", "4g", 0, 0.3271, 0], ["Na", "2d", 0, 0.5, 0.5], ["Tl", "4h", 0, 0.1645, 0.5], ["Cl", "4i", 0.2742, 0, 0.7468], ["Cl", "8j", 0.2367, 0.3448, 0.7457]], "relaxed_in": "r²SCAN+rVV10", "starting_structure": "a calculated one from the Alexandria database"}, "ground_state": {"method": "r²SCAN+rVV10", "program": "dft", "energy_above_hull_meV_per_atom": 32, "magnetic_order": "none"}, "notes_on_the_results": {"notes": ["Without the coupling, neither edge is a threefold level that lies clear of the other bands, so no split-off energy is given."]}, "run_times": {"this_property": ["r²SCAN single point, 2 runs (12 atoms): 11 s (3×3×3 k-mesh) and 22 s (5×5×5 k-mesh) on 4 vCPUs (Intel Xeon).", "r²SCAN single point with band energies, 2 runs (12 atoms, 3×3×3 k-mesh): 7 s (bands at 52 k-points) and 12 s (bands at 76 k-points) on 16 vCPUs.", "r²SCAN single point with band energies (12 atoms, 3×3×3 k-mesh, bands at 10 k-points): 14 s on 4 vCPUs (Intel Xeon).", "r²SCAN+SOC single point with band energies (12 atoms, 3×3×3 k-mesh, with a search for the band edges over many further k-points): 9 s on 16 vCPUs (Intel Xeon).", "Together these used 11 vCPU-minutes."]}}